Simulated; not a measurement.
{"formula": "LaPdCu4", "space_group": "F-43m", "property": "optical response and colour of a metal", "method": {"name": "r²SCAN", "program": "dft", "known_error": "In our tests on 21 metals, its reflectance near 633 nm missed the measured one by 4 percentage points in the median, but by 19 to 28 in copper, TiN and AuAl₂, and in an earlier test by 38 in VN."}, "notes": ["The spectrum is that of independent particles, without local fields or spin–orbit coupling. The free electrons' damping isn't calculated, but taken as 0.1 eV. The transitions between bands are smeared by 0.1 eV, and their lifetimes, which would smooth peaks and dips, are left out.", "A reflectance is a flat surface's at normal incidence, and the colour is that of its mirror reflection in daylight. They and ε are means over polarisations. The film is free-standing and has that mean ε, and the sunlight is AM1.5G. The sphere is far smaller than the wavelength, and a value for a range is a mean over photon energy. The dip is the lowest clear local minimum from 390 to 750 nm, and its place is only rough.", "r²SCAN puts the filled d bands of Cu too high, so any transitions from them begin too low, in a true metal by some tenths of an eV. r²SCAN misplaces the f levels of La, so the transitions from or to them are unreliable.", "The lowest plasmon is taken as the first energy at which ε₁ rises through zero with an ε₂ under 2, or under 5 if that zero is sharp. The strongest peak of energy loss can lie far higher. Over 8 eV ε₁ often grazes zero, so the plasmon can be many eV wide, and another zero could have counted. Its energy hasn't been tested against measurement."], "caution": "The crystal's structure or ground state is in some doubt; see the notes after the results.", "structure": {"cell": {"a": 7.173}, "sites": [["La", "4a", 0, 0, 0], ["Pd", "4c", 0.25, 0.25, 0.25], ["Cu", "16e", 0.6232, 0.6232, 0.6232]], "relaxed_in": "r²SCAN", "starting_structure": "a calculated one from the Alexandria database"}, "values": {"unscreened_plasma_energy_of_free_electrons_eV": 4.15, "lowest_plasmon_eV": 9.81, "interband_onset_eV": null, "reflectance_percent": {"450 nm": 50, "550 nm": 55, "633 nm": 50, "650 nm": 48}, "permittivity_at_633_nm": {"ε1": 2.0, "ε2": 18}, "dip_in_reflectance": {"wavelength_nm": 660, "reflectance_percent": 48}, "interband_ε2": {"0.5 eV": 77, "0.75 eV": 38, "1 eV": 39, "1.25 eV": 29, "1.5 eV": 21, "2 eV": 19, "3 eV": 12, "5 eV": 9.7}, "colour_CIELAB": {"L*": 79, "a*": -3, "b*": 4, "C*": 5}, "sunlight_absorbed_by_an_opaque_piece_percent": 41, "daylight_through_a_10_nm_film_percent": 26, "absorption_of_a_small_sphere_in_water_um2_per_um3": {"400 to 700 nm": 19, "700 to 1350 nm": 5.9}, "mean_interband_ε2_from_800_to_2500_nm": 37}, "ground_state": {"method": "r²SCAN", "program": "dft", "energy_above_hull_meV_per_atom": 57, "magnetic_order": "none"}, "notes_on_the_results": {"notes": ["The mean ε₁ first rises through zero at 1.87 eV, but with an ε₂ of 15 that is too damped to count as a plasmon. The lowest zero that is sharp, or has little loss, is the plasmon at 9.81 eV.", "Up to 8 eV, the mean ε₂ of the transitions between bands has a local peak of 11 at 5.2 eV. It is already over 1 at 0.3 eV, the lowest energy that is looked at, so no onset is given. A clear window, in which it stays under 1 just above the plasmon, is looked for only where the plasmon lies under 5 eV.", "Between 0.5 and 5 eV, a small sphere of it in water absorbs with its most prominent peak at 3.36 eV, where its cross-section for each volume is 53 μm² per μm³ and ε is −1.9 + 6.3i. The sphere's plasmon needs ε₁ near −3.5 and a small ε₂.", "The remaining notes are on the crystal's structure and ground state.", "The crystal lies 57 meV per atom above another structure of this formula, one from our own calculations in space group Cmmm."]}, "run_times": {"this_property": ["r²SCAN single point with independent-particle optics (6 atoms, 9×9×9 k-mesh, 100 bands, k·p interpolation between the k-points): 49 s on 4 vCPUs (Intel Xeon)."]}}